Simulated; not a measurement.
{"formula": "Sr2TmMoO6", "space_group": "C2/m", "property": "band gap", "method": {"name": "HSE06, without phonons or spin–orbit coupling", "program": "our DFT code", "known_error": "In our one test on a magnet of a 4d or 5d metal HSE06's gap was about 2 eV wider than the measured one, and in 44 magnetic insulators of 3d metals it missed by 0.7 eV on average."}, "notes": ["Whether the gap is direct is judged in the zone of the magnetic cell, which is twice as large as the crystal's primitive cell and folds its bands.", "Real 4f levels can lie within the gap, and absorb light below it.", "An atomic sphere holds only a third to three quarters of a 4d or 5d ion's spin.", "The remaining notes are on the crystal's structure and ground state.", "Tm is calculated as trivalent, with its 4f electrons held in the core, so their moment and levels are left out. Its PAW file is pslibrary's, regenerated with an added f projector that was set by agreement with VASP.", "Tm's empty 4f level may really lie below the conduction band, and narrow the gap.", "The gap in r²SCAN+U may be too narrow, but a U on Mo or W can also open a gap in a crystal that is really a metal.", "r²SCAN+U can choose the wrong magnetic order, or give one to a crystal that really has none.", "A U can give moments to a compound with one d electron that really has none, as it does the metal SrVO₃, and VO₂, whose ions really pair."], "caution": "Some of these results are doubtful; see the notes after them.", "values": {"band_gap_eV": 1.46, "gap_type": "indirect, but nearly direct", "least_direct_gap_eV": 1.49, "sizes_of_the_largest_moments_within_atomic_spheres_μB": {"Mo": 0.5}}, "structure": {"cell": {"a": 9.898, "b": 5.825, "c": 5.845, "beta": 125.81}, "sites": [["Sr", "4i", 0.2483, 0, 0.7347], ["Tm", "2a", 0, 0, 0], ["Mo", "2d", 0, 0.5, 0.5], ["O", "4i", 0.2694, 0, 0.1891], ["O", "8j", 0.0451, 0.2589, 0.3064]], "relaxed_in": "r²SCAN+U (U = 2.7 eV on Mo)", "starting_structure": "a calculated one from the Alexandria database"}, "ground_state": {"method": "r²SCAN+U", "program": "our DFT code", "energy_above_hull_meV_per_atom": 0, "band_gap_eV": 1.11, "magnetic_order_without_4f_moments": "antiferromagnetic"}, "notes_on_the_results": {"notes": ["HSE06 can hold up moments and open a false gap in a compound of a 4d or 5d metal that is really a metal, as many ruthenates and molybdates are."]}, "run_times": {"this_property": ["Our DFT code, HSE06 single point with band energies, 2 runs (20 atoms, 24 k-points, bands at 5 k-points, spin-polarised): 7.0 to 7.9 min each on 16 vCPUs (Intel Xeon).", "Our DFT code, PBEsol+U single point, 2 runs (20 atoms, 8 k-points, spin-polarised): 21 to 33 s each on 4 vCPUs (Intel Xeon).", "Our DFT code, PBEsol+U search for the lowest filling of the orbitals (20 atoms, 8 k-points, spin-polarised, light settings): 1.8 min on 4 vCPUs (Intel Xeon).", "Together these used 4.2 vCPU-hours."]}}